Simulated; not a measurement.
{"fragment": "CH3CCH3", "formula": "C3H6", "face": "tetragonal WSi₂(112)", "about": "Part of a network of reactions for the thermal atomic layer deposition of WSi2 on itself. The slab was cut from the crystal at rev-vdW-DF2's lattice (a = 3.226, c = 7.858 Å), and is 8.4 Å thick, with its lowest 57% of atoms held and Si outermost. In rev-vdW-DF2 it had the lowest surface energy of 19 endings of 9 low-index faces that aren't polar, each in its smallest cell, at chemical potentials midway between those of the film's equilibria with its two neighbouring solids. In rev-vdW-DF2's tests of this slab with Cl, CO and an adatom, a finer k-mesh than the energies' moved an energy of adsorption by up to 0.005 eV (0.3%), a wider cell (where the site was the same) by 0.04 eV (2.4%), and more held layers by 0.09 eV (5.5%), where the percentages are of those energies' mean size. Its outer atoms shift off their symmetric places, in patterns that lie within 0.02 eV a cell of one another. The film is taken to be this form of the crystal, though it may grow in another, or be amorphous.", "method": "Plane-wave PAW DFT. rev-vdW-DF2 made the structures and vibrations, from starts that learned potentials proposed, and r²SCAN+rVV10, optB88-vdW and RPBE are single points on those structures. optB88-vdW is close kin to rev-vdW-DF2, so their agreement shows little, and RPBE has no dispersion, so it binds large fragments too weakly. A star marks what is adsorbed. Each fragment is alone in its cell on a clean face, where a film that grows is crowded and rough. Energies are electronic, with no zero-point energy unless they say so. The slab is W24Si60, with its lowest 48 atoms held, in a cell of 1.24 nm² by 25 Å, with a dipole correction. Its k-mesh is 2×2 shifted for structures and 3×3 for energies, which are extrapolated from a Gaussian smearing of 0.2 eV. Each energy had a search for lower electronic states. rev-vdW-DF2's also tested for a magnet, and the other methods have spin only where it found one. Free molecules and solids were relaxed in rev-vdW-DF2 too, in cells and meshes of their own, and each method has one cutoff for them and the slab. Atoms count as bonded within 1.22 times the sum of their covalent radii plus 0.1 Å, and hollows of different stacking aren't told apart. Wavenumbers are with the slab held still, so by the reduced mass the stretch of a bond to one of its atoms is too low, by up to about half where that atom is much the lighter.", "search": "The learned potential PET-MAD relaxed 112 starts, which were made by docking it at random sites. It then tried 64 changes to the lowest. Another learned potential relaxed 144 more starts. DFT relaxed 2 of the proposed structures.", "known_errors": ["Against 9 binding energies of H, O and small molecules on Ru, Rh and Ir, derived from measurements, the mean absolute error was 0.33 eV (29% of the mean size) in rev-vdW-DF2, 0.49 (43%) in r²SCAN+rVV10, 0.33 (29%) in optB88-vdW and 0.29 (25%) in RPBE. In rev-vdW-DF2, all of them were too strong. RPBE's error is mostly that of NH₃ and two alkanes, which it binds too weakly or not at all. In rev-vdW-DF2, 7 differences between them of over 0.2 eV (0.61 on average) were 25% off, and 100% had the right sign. So rev-vdW-DF2 missed our pass mark (0.2 eV and 25%, with differences under 50% off and 85% right in sign). Trends between faces are barely tested. No measured case had a halogen, a precursor or a large ligand, or was on Mo or a compound.", "A random 75 early fragments were searched again, about three times as hard and from another seed. In rev-vdW-DF2 that found a state over 0.1 eV lower (3% of a mean formation energy) in 6 of them, by at most 0.8 eV. The larger ones among them had had about 50 to 65 starts on PET-MAD, where later ones have 112."], "formation_energy_eV": {"reaction": "3 CH4(g) → CH3CCH3* + 3 H2(g)", "rev-vdW-DF2": 1.83, "r²SCAN+rVV10": 2.03, "optB88-vdW": 1.81, "RPBE": 2.86, "range": "1.05 eV, 49% of their mean size (0.22 eV without RPBE)", "signs": "agree"}, "in_rev-vdW-DF2": {"bonded": "C to 2 Si", "bonds_to_the_slab_Å": {"C5–Si(s)": [1.93, 2.04]}, "own_bonds_Å": {"C1–H2": 1.1, "C1–H3": 1.11, "C1–H4": 1.1, "C1–C5": 1.52, "C5–C6": 1.53, "C6–H7": 1.1, "C6–H8": 1.1, "C6–H9": 1.1}, "bader_charge_e": -1.08, "bader_charges_e": {"C1": 0.02, "H2": -0.01, "H3": -0.01, "H4": 0.0, "C5": -1.1, "C6": 0.01, "H7": 0.0, "H8": 0.01, "H9": -0.0}, "work_function_eV": {"clean": 4.63, "with_it": 4.3}, "largest_move_of_a_slab_atom_Å": 0.51, "wavenumbers_cm-1": "117 148 162 208 248 274 294 420 481 872 927 963 1029 1088 1135 1336 1357 1400 1409 1431 1439 2894 2908 2948 2959 2993 3010", "poses_and_their_eV_above_it_on_the_structures_mesh": [["C to 2 Si", 0.0], ["C to 1 Si and 1 W", 0.02]], "structure_Å": "C1 0.00 0.00 2.02; H2 0.50 0.75 1.40; H3 -0.94 0.45 2.39; H4 0.64 -0.20 2.90; C5 -0.28 -1.30 1.29; C6 -0.89 -2.30 2.28; H7 -0.20 -2.43 3.13; H8 -1.08 -3.29 1.83; H9 -1.85 -1.92 2.68; Si(s) -1.48 -1.38 -0.36; Si(s) 1.05 -1.96 0.07"}, "run_times": ["a search for a fragment's poses with the learned potential PET-MAD (93 atoms): 453 s on 16 vCPUs (AMD EPYC).", "relaxations with a learned potential, and not DFT (93 atoms): 25 s on one shared H100.", "rev-vdW-DF2 relaxation of a slab, 3 runs (84 to 93 atoms): 26 to 161 s each on 16 vCPUs (AMD EPYC, Intel Xeon).", "rev-vdW-DF2 single point on a slab, with a search for lower electronic states, 4 runs (84 to 93 atoms): 16 to 372 s each on 16 vCPUs (AMD EPYC, Intel Xeon).", "r²SCAN+rVV10 single point on a slab, with a search for lower electronic states, 2 runs (84 to 93 atoms): 82 to 269 s each on 16 vCPUs (AMD EPYC, Intel Xeon).", "optB88-vdW single point on a slab, with a search for lower electronic states, 2 runs (84 to 93 atoms): 29 to 60 s each on 16 vCPUs (AMD EPYC, Intel Xeon).", "RPBE single point on a slab, with a search for lower electronic states, 2 runs (84 to 93 atoms): 19 to 47 s each on 16 vCPUs (AMD EPYC, Intel Xeon).", "rev-vdW-DF2 force constants of an adsorbate by finite differences in the DFT code, 2 runs (93 atoms): 395 to 439 s each on 16 vCPUs (AMD EPYC, Intel Xeon)."]}